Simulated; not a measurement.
{"formula": "YBi(PO4)2", "space_group": "I-4m2", "property": "Pockels effect", "method": {"name": "r²SCAN perturbation theory for χ⁽²⁾, the Raman tensors, the Born charges and the vibrations at Γ, in a clamped cell at 0 K and at low optical frequency", "program": "The DFT code, with our own scripts for combining those by Veithen, Gonze and Ghosez's formula", "known_error": "In our tests on ten bulk crystals with gaps over 1.5 eV in r²SCAN, a main entry was typically 16% from the measured one and 0.6 to 1.3 times it, but three or four times off against films of AlN and GaN, and other entries were rougher."}, "notes": ["r is in Voigt's notation, with x, y and z along a, b and c. Symmetry gives the entries that aren't listed, and all change sign in the inverted crystal.", "Each largest value is over all polarisations of the light and directions of the field. The field's sense, which isn't given, is the one that makes r positive, and its parts' signs follow that.", "A field E changes the refractive index n by −n³rE/2.", "The tests that give the known error had no compound of Bi.", "The values leave out spin–orbit coupling.", "The remaining notes are on the crystal's structure and ground state.", "With spin–orbit coupling a gap in r²SCAN is usually too narrow, so it needn't be nearer the real one than the gap without."], "values": {"largest_r_pm_per_V": 2.74, "largest_n3r_pm_per_V": 16.9, "largest_n3r_over_the_permittivity_along_the_field_pm_per_V": 1.02, "of_the_largest_r": {"light_polarised": "along a", "field": "along c", "electrons_part_pm_per_V": 0.09, "ions_part_pm_per_V": 2.65, "clamped_permittivity_along_the_field": 16.6, "vibrations_that_give_most": [{"frequency_cm-1": 119, "part_pm_per_V": 1.98, "kinetic_energy": "51% on Bi, 31% on Y and 13% on O"}, {"frequency_cm-1": 1055, "part_pm_per_V": 0.66, "kinetic_energy": "58% on O and 42% on P"}, {"frequency_cm-1": 1010, "part_pm_per_V": -0.47, "kinetic_energy": "56% on O and 44% on P"}]}, "r_pm_per_V": {"r13": 2.74, "r51": 0.22}, "electrons_parts_pm_per_V": {"r13": 0.09, "r51": 0.08}, "ions_parts_pm_per_V": {"r13": 2.65, "r51": 0.15}, "refractive_indices_for_light_polarised": {"across c": 1.835, "along c": 1.952}}, "structure": {"cell": {"a": 7.015, "c": 6.11}, "sites": [["Y", "2a", 0, 0, 0], ["Bi", "2c", 0, 0.5, 0.25], ["P", "2b", 0, 0, 0.5], ["P", "2d", 0, 0.5, 0.75], ["O", "8i", 0.1696, 0, 0.6606], ["O", "8i", 0.3247, 0, 0.0966]], "relaxed_in": "r²SCAN", "starting_structure": "a calculated one, made by putting other elements into a structure from the Materials Project or the Crystallography Open Database and relaxing it with the learned potential PET-OMat"}, "ground_state": {"method": "r²SCAN", "program": "dft", "energy_above_hull_meV_per_atom": 22, "magnetic_order": "none"}, "notes_on_the_results": {"notes": ["The electrons' response keeps r²SCAN's own gap, which is about 5.9 eV on its k-mesh, though a mesh can miss the band edges. The cell is clamped, as above its acoustic resonances, so the part that a piezoelectric strain adds is left out.", "The product n³r is largest for about the same light and field as r.", "The ratio of n³r to the clamped permittivity along the field is largest for about the same light and field as r.", "The remaining notes are on the crystal's structure and ground state.", "Without spin–orbit coupling, a wide gap in r²SCAN of an oxide of Bi is typically within about 10% of the measured edge of absorption."]}, "run_times": {"this_property": ["r²SCAN DFPT Raman tensors and χ⁽²⁾ with their ground state (12 atoms, 3×3×3 k-mesh, 4×4×4 k-mesh for the density and further k-points of its own for the field's response): 28 s on 16 vCPUs (Intel Xeon).", "r²SCAN DFPT Γ-point phonons, permittivity and Born charges with their ground state (12 atoms, 4×4×4 k-mesh, further k-points of its own for the field's response): 21 s on 16 vCPUs (AMD EPYC).", "Together these used 13 vCPU-minutes."]}}